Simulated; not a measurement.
{"formula": "Nb6Mo5Cr", "space_group": "Immm", "property": "plasma frequency and Fermi velocity", "method": {"name": "r²SCAN", "program": "The DFT code and BoltzTraP2 26.3.1", "known_error": "In our tests on 28 metals, its plasma frequencies missed the measured ones by 13% in the median and were mostly too high, most of all in the magnets Fe and FeSn, at 1.7 and 2.6 times the measured."}, "notes": ["BoltzTraP2 interpolated the bands from 8004 irreducible k-points. The sums over the Fermi surface are at 300 K, without spin–orbit coupling, averaged over magnetic domains. The plasma frequency is Drude's, unscreened. All electrons are taken to have one mean free path λ, which isn't calculated. Correlations that make electrons heavier are left out.", "These are the figures of the magnetic order that is given, and can change much with that order.", "The remaining notes are on the crystal's structure and ground state.", "r²SCAN puts the magnetic metals Cr, Fe and Co too low in energy beside many of their compounds, so one that has been made can seem unstable, most of all where that element is among its competing phases.", "A non-collinear magnetic order, of which none was calculated, may be lower.", "r²SCAN can give a metal moments that are too large, or that the real one lacks, and can choose the wrong order."], "structure": {"cell": {"a": 4.532, "b": 6.425, "c": 13.658}, "sites": [["Nb", "4g", 0, 0.2468, 0], ["Nb", "8l", 0, 0.2514, 0.3323], ["Mo", "2b", 0, 0.5, 0.5], ["Mo", "4i", 0, 0, 0.1672], ["Mo", "4j", 0.5, 0, 0.337], ["Cr", "2c", 0.5, 0.5, 0]], "relaxed_in": "r²SCAN", "starting_structure": "a calculated one from the Alexandria database"}, "values": {"plasma_frequency_eV": 4.58, "rms_fermi_velocity_1e5_m_per_s": 4.62, "resistivity_times_mean_free_path_1e-16_ohm_m2": 11.9, "lowest_plasma_frequency_eV": 4.28, "highest_plasma_frequency_eV": 4.83, "resistivity_times_mean_free_path_along_best_axis_1e-16_ohm_m2": 10.8, "resistivity_times_mean_free_path_along_worst_axis_1e-16_ohm_m2": 13.5}, "ground_state": {"method": "r²SCAN", "program": "dft", "energy_above_hull_meV_per_atom": 40, "magnetic_order": "antiferromagnetic"}, "notes_on_the_results": {"notes": ["The plasma frequency is 4.83 eV along c, 4.62 along a and 4.28 along b, with a root mean square of 4.58. On their own k-mesh, these sums have 0.62 states per eV and atom at the Fermi level.", "The resistivity times λ is 10.8 × 10⁻¹⁶ Ω m² along c, 11.7 along a and 13.5 along b, with a harmonic mean of 11.9."]}, "run_times": {"this_property": ["r²SCAN single point with band energies, 55 runs (24 atoms, 288 k-points, spin-polarised): from 75 s (bands at 58 k-points) to 3.9 min (bands at 296 k-points) on 16 vCPUs (AMD EPYC), summing to 2.8 h.", "BoltzTraP2, band interpolation and Boltzmann transport, 5 runs (24 atoms): from 5 s (26 bands, 58 irreducible k-points) to 66 s (28 bands, 2,999 irreducible k-points) on 4 vCPUs (AMD EPYC), summing to 94 s.", "BoltzTraP2, band interpolation and Boltzmann transport (24 atoms, 28 bands, 8,004 irreducible k-points): 3.3 min on 32 vCPUs (Intel Xeon).", "Together these used 46 vCPU-hours."]}}